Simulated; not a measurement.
{"formula": "MgGeTe2", "space_group": "R-3m", "property": "point defect", "of": {"defect": "Mg on Ge's site"}, "method": {"name": "DD-RSH-CAM supercell at one k-point, with the atoms held where r²SCAN+rVV10 left them after a search in PBEsol, and corrected for its size", "program": "VASP 6.6.1, with our DFT code for the band gap and the permittivities, and pydefect 0.10.1 for the correction"}, "notes": ["Charges from +2 to −2 were calculated, in a supercell of 48 atoms whose images lie 11.1 Å apart. There, at one mean-value k-point, away from Γ, VASP relaxed 15 defect structures with PBEsol, and then, with r²SCAN+rVV10, the best at each charge that the defect held. A relaxation stops, often at its first step in the second functional, once it is predicted to gain under 4 meV more in the first or 8 meV in the second, and that gain is counted. One that runs out of steps may have up to 50 meV left. The size correction (after Kumagai and Oba) uses a static permittivity of 61 to over 200 by axis.", "An electron that might trap itself beside it wasn't sought. Only the nearest neighbours are listed, so longer bonds may be left out."], "caution": "The crystal's structure or ground state is in some doubt; see the notes after the results.", "values": {"host_band_gap_eV": 0.51, "stable_charges": [0], "transition_levels": []}, "structure": {"cell": {"a": 4.226, "c": 20.531}, "sites": [["Mg", "3a", 0, 0, 0], ["Ge", "3b", 0, 0, 0.5], ["Te", "6c", 0, 0, 0.2508]], "relaxed_in": "r²SCAN+rVV10", "starting_structure": "a calculated one from the Alexandria database"}, "ground_state": {"method": "r²SCAN+rVV10", "program": "our DFT code", "energy_above_hull_meV_per_atom": 80, "magnetic_order": "none"}, "notes_on_the_results": {"notes": ["VASP then ran DD-RSH-CAM on one of the defect's structures and on the perfect cell, with the atoms held. Those are the states that were stable in r²SCAN or might become so, and the hybrid hasn't tested any other charge. The valence-band top is the perfect cell's highest level, moved by r²SCAN's step from its k-point to the true top, and the gap of 0.5 eV is DD-RSH-CAM's by our DFT code. These values leave out spin–orbit coupling, which narrows the ground state's gap by 0.07 eV. DD-RSH-CAM's share of exact exchange falls from 100% at short range to 6% at long range, which is the inverse of the crystal's electronic permittivity, and is half way between at 0.4 Å.", "The defect is neutral at every Fermi level, with no level found in the gap. No positive state was found to be stable in the gap. No negative state was found to be stable in the gap.", "Counting from the valence-band top, the study from r²SCAN+rVV10's energies, in HSE06's gap of 0.6 eV, has no level in the gap.", "At a charge of 0, it has 6 Te at 3.01 Å, where Ge had 6 Te at 2.99 Å.", "The remaining notes are on the crystal's structure and ground state.", "In r²SCAN+rVV10, a gap as narrow as this crystal's is often half the real one, or less."], "on_the_method": {"known_error": "This sort of defect wasn't checked systematically, but donors' levels deeper than 0.1 eV were 0.4 eV from measured ones on average, and anion vacancies' 0.2 eV."}}, "run_times": {"this_property": ["Our DFT code, r²SCAN DFPT permittivity and Born charges with their ground state (4 atoms, 196 k-points, 784-point k-mesh for the density and further k-points of its own for the field's response): 62 s on 4 vCPUs (Intel Xeon).", "Our DFT code, RPA@r²SCAN dielectric matrix at one q-point with its ground state (4 atoms, 4 k-points, 950 empty bands, 150 eV screening cutoff): 7 s on 16 vCPUs (Intel Xeon).", "Our DFT code, DD-RSH-CAM single point (4 atoms, 196 k-points): 55 s on 16 vCPUs (Intel Xeon).", "Our DFT code, DD-RSH-CAM's screened stand-in single point with band energies (4 atoms, 196 k-points, bands at 7 k-points): 2.4 min on 16 vCPUs (Intel Xeon).", "Our DFT code, r²SCAN single point, 2 runs (4 atoms): 5 s (108 k-points) and 5 s (392 k-points) on 4 vCPUs (AMD EPYC).", "Our DFT code, r²SCAN single point with band energies, 5 runs (4 atoms): from 5 s (242 k-points, bands at 19 k-points) to 9 s (242 k-points, bands at 150 k-points) on 4 vCPUs, summing to 33 s.", "Our DFT code, HSE06 single point with band energies (4 atoms, 196 k-points, bands at 7 k-points): 70 s on 16 vCPUs (Intel Xeon).", "Our DFT code, r²SCAN DFPT Γ-point phonons, permittivity and Born charges with their ground state (4 atoms, 196 k-points, 784-point k-mesh for the density and further k-points of its own for the field's response): 92 s on 4 vCPUs (Intel Xeon).", "Our DFT code, r²SCAN DFPT Γ-point phonons with their ground state (4 atoms, 500 k-points): 17 s on 16 vCPUs (Intel Xeon).", "pydefect, finite-size charge corrections, 12 runs: 2 to 3 s each on 4 vCPUs (AMD EPYC), summing to 33 s.", "Its runs, timed or not, include those on the perfect crystal, and the semilocal search for the defect's structures."]}}